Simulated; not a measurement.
{"formula": "ScCo2", "space_group": "Fd-3m", "property": "relaxed structure and ground state", "method": {"name": "vdW-DF2", "program": "VASP 6.6.1", "in_general": "The crystal is relaxed with density functional theory in VASP, a plane-wave PAW code, using vdW-DF2, a nonlocal van der Waals functional, with spin. DFT starts from a learned potential's guess (PET-MAD or PET-OMat) where that lies near the starting structure, and from the starting structure too where the guess goes far. A few collinear magnetic orders are tried wherever a moment survives, and the relaxation keeps the starting symmetry unless such an order lowers it. All this is at 0 K, for perfectly ordered crystals, without zero-point energy, spin–orbit coupling or a Hubbard U. VASP gives the energies, forces and stresses, and our own optimiser moves the atoms and the cell, with the stress corrected for the finite cutoff.", "caveats": ["This functional's exchange is a GGA's, which makes a magnetic insulator's gap far too narrow, or closes it. In our test rev-vdW-DF2 gave NiCl₂ 1.0 eV, where HSE06 gave 4.2."]}, "notes": ["This functional's exchange is a GGA's, which makes a magnetic insulator's gap far too narrow, or closes it. In our test rev-vdW-DF2 gave NiCl₂ 1.0 eV, where HSE06 gave 4.2."], "values": {"volume_Å3_per_atom": 14.42, "density_g_per_cm3": 6.25, "formation_energy_eV_per_atom": -0.403, "band_gap_eV": 0.0, "magnetic_order": "ferromagnetic", "net_spin_moment_μB_per_formula_unit": 1.72, "largest_atomic_spin_moment_μB": 1.1}, "structure": {"origin_choice": 2, "cell": {"a": 7.022}, "sites": [["Sc", "8a", 0.125, 0.125, 0.125], ["Co", "16d", 0.5, 0.5, 0.5]], "relaxed_in": "vdW-DF2", "starting_structure": "a measured one from the Crystallography Open Database", "before_relaxation": {"space_group": "Fd-3m", "origin_choice": 2, "cell": {"a": 6.89}, "sites": [["Sc", "8a", 0.125, 0.125, 0.125], ["Co", "16d", 0.5, 0.5, 0.5]]}}, "measured": ["Measured at an unlisted temperature: a = 6.890 Å (Voprosy Teorii i Primeneniya Redkozem Metal., Akad. Nauk SSSR 1983, 153, 1964; COD 1524430). The relaxed volume is 5.9% larger."], "notes_on_the_results": {"notes": ["Relaxed ScCo₂: space group Fd-3m, 6 atoms in the primitive cell, 14.42 Å³ per atom, 6.25 g/cm³", "Neighbours: Sc has 12 Co at 2.91 Å and 4 Sc at 3.04 Å. Co has 6 Co at 2.48 Å and 6 Sc at 2.91 Å [icosahedron].", "Formation energy: −0.403 eV per atom, from hcp Sc (space group P6_3/mmc) and ferromagnetic hcp Co (space group P6_3/mmc).", "Magnetism: ferromagnetic, with a net moment of 1.72 μB per formula unit (μ₀M = 0.464 T). The moments within atomic spheres, whose radii are about 0.4 of each atom's shortest bond and so grow with it, are Sc −0.25, Co 1.10 μB. The opposed moments on Sc are too small to count in the order's name, and over 0.5 μB they would make it ferrimagnetic.", "This is the lowest state found from six collinear starts. On the structure relaxed from parallel spins, rougher runs with fewer k-points give the states these energies in meV per Co, by the share of Co–Co pairs that are opposed: parallel, 0; none at 2.48 Å and half at 4.30 Å (0.9 μB on only 3/4 of the Co), +19.3; 1/3 at 2.48 Å and 2/3 at 4.30 Å (0.5 μB on Co), +29; no moments, +29. With each relaxed and with the full k-points, the best other state lies 14.8 meV per Co higher.", "Band gap (vdW-DF2): none, so it is a metal. The density of states at the Fermi level, averaged over about 0.1 eV, is 0.90 per eV per atom. Its spin polarisation is 40%, in favour of the minority spin."]}, "run_times": {"this_calculation": ["VASP, vdW-DF2 single point, 11 runs: from 37 s (6 atoms, 4×4×4 k-mesh, spin-polarised, light settings) to 8.9 min (12 atoms, 256 k-points, spin-polarised) on 16 vCPUs, summing to 34 min.", "The learned potential PET-OMat, finite-difference Hessian to precondition DFT's relaxation, 2 runs: 6 s (6 atoms) and 8 s (12 atoms) on 4 vCPUs (AMD EPYC).", "VASP, vdW-DF2 relaxation, 2 runs (spin-polarised): 3.1 min (6 atoms, 6×6×6 k-mesh, 3 steps) and 20 min (12 atoms, 108 k-points, 4 steps) on 16 vCPUs (AMD EPYC).", "VASP, vdW-DF2 single point with band energies (6 atoms, 8×8×8 k-mesh, bands at 68 k-points, spin-polarised): 2.8 min on 16 vCPUs (AMD EPYC).", "Together these used 16 vCPU-hours."]}}